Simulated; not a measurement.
{"formula": "K4BeP2", "space_group": "R-3m", "property": "Seebeck coefficient against doping and temperature", "of": {"carriers": "electrons"}, "method": {"name": "Boltzmann equation at a constant relaxation time, on r²SCAN's bands with spin–orbit coupling and without rVV10", "program": "The DFT code and BoltzTraP2 26.3.1", "known_error": "In our only tests with gaps over 1 eV in r²SCAN, on three oxides and TiCoSb, whose gaps reach 2.2 eV, it fell short of all 14 measured coefficients, typically by a third. Our checks add no k-points between the lines that a note describes, so a value can occasionally be off by several times what they show, above all where many bands cross near an edge, as in a supercell."}, "notes": ["Each mass is that of one parabolic band with as many electrons and the same conductivity or Seebeck coefficient.", "The values without an axis are for grains of all orientations side by side.", "While one sign of carrier conducts, the coefficient depends on how the relaxation time changes with energy, and not on its length. The second set of values has scattering in proportion to the density of states, which in doped crystals missed measurements by more, nearly always falling short, and sometimes had the wrong sign.", "Doping only moves the Fermi level in the static crystal's bands, which is crude at 10²¹ per cm³. Phonon drag and polarons are left out, and whether the crystal can be so doped or so heated isn't calculated.", "The remaining notes are on the crystal's structure and ground state.", "The gap in r²SCAN+rVV10 is typically 20 to 30% too narrow, by our tests."], "caution": "Some of these results are doubtful; see the notes after them.", "values": {"net_doping_per_cm3": [1e+18, 1e+19, 1e+20, 1e+21], "seebeck_coefficient_microvolt_per_K": {"300 K": [-352, -167, -47, null], "600 K": [-442, -249, -91, null], "900 K": [-497, -302, -130, null]}, "seebeck_coefficient_with_scattering_by_density_of_states_microvolt_per_K": {"300 K": [-306, -128, -26, null], "600 K": [-393, -202, -54, null], "900 K": [-443, -249, -80, null]}, "seebeck_coefficient_by_axis_microvolt_per_K": {"a": {"300 K": [-352, -167, -47, null], "600 K": [-442, -248, -90, null], "900 K": [-495, -300, -126, null]}, "c": {"300 K": [-352, -168, -48, null], "600 K": [-444, -250, -93, null], "900 K": [-502, -306, -138, null]}}, "conductivity_over_relaxation_time_1e18_per_ohm_m_s": {"300 K": [0.083, 0.82, 7.4, null], "600 K": [0.079, 0.79, 7.2, null], "900 K": [0.075, 0.75, 6.9, null]}, "conductivity_over_relaxation_time_by_axis_1e18_per_ohm_m_s": {"a": {"300 K": [0.085, 0.84, 7.5, null], "600 K": [0.081, 0.8, 7.3, null], "900 K": [0.076, 0.76, 6.9, null]}, "c": {"300 K": [0.079, 0.78, 7.2, null], "600 K": [0.076, 0.76, 7.1, null], "900 K": [0.073, 0.73, 6.9, null]}}, "undoped_seebeck_coefficient_microvolt_per_K": {"900 K": -794}, "undoped_seebeck_coefficient_with_scattering_by_density_of_states_microvolt_per_K": {"900 K": -833}, "undoped_seebeck_coefficient_by_axis_microvolt_per_K": {"a": {"900 K": -759}, "c": {"900 K": -873}}, "undoped_conductivity_over_relaxation_time_1e18_per_ohm_m_s": {"900 K": 0.00084}, "undoped_conductivity_over_relaxation_time_by_axis_1e18_per_ohm_m_s": {"a": {"900 K": 0.00087}, "c": {"900 K": 0.00079}}, "undoped_carriers_of_each_sign_per_cm3": {"900 K": 1.1e+16}, "fermi_level_above_the_conduction_band_bottom_eV": {"300 K": [-0.04, 0.04, 0.22, null], "600 K": [-0.14, -0.01, 0.21, null], "900 K": [-0.25, -0.07, 0.19, null]}, "conductivity_mass_in_electron_masses": {"300 K": [0.34, 0.34, 0.38, null], "600 K": [0.35, 0.36, 0.39, null], "900 K": [0.37, 0.38, 0.41, null]}, "seebeck_mass_in_electron_masses": {"300 K": [0.33, 0.33, 0.34, null], "600 K": [0.34, 0.34, 0.35, null], "900 K": [0.34, 0.35, 0.36, null]}, "highest_power_factor_over_relaxation_time_1e10_W_per_m_K2_s": {"300 K": 2.4, "600 K": 6.4, "900 K": 13}, "doping_at_that_power_factor_per_cm3": {"300 K": 2e+19, "600 K": 5e+19, "900 K": 5e+20}, "seebeck_coefficient_at_that_power_factor_microvolt_per_K": {"300 K": -133, "600 K": -135, "900 K": -72}, "with_a_coefficient_of_at_least_100_microvolt_per_K": {"highest_power_factor_over_relaxation_time_1e10_W_per_m_K2_s": {"900 K": 12}, "doping_at_that_power_factor_per_cm3": {"900 K": 1e+20}, "seebeck_coefficient_at_that_power_factor_microvolt_per_K": {"900 K": -133}}, "gap_of_these_bands_eV": 1.61}, "structure": {"cell": {"a": 5.529, "c": 25.056}, "sites": [["K", "6c", 0, 0, 0.2085], ["K", "6c", 0, 0, 0.3761], ["Be", "3a", 0, 0, 0], ["P", "6c", 0, 0, 0.0791]], "relaxed_in": "r²SCAN+rVV10", "starting_structure": "a measured one from the Crystallography Open Database"}, "ground_state": {"method": "r²SCAN+rVV10", "program": "dft", "energy_above_hull_meV_per_atom": 0, "magnetic_order": "none"}, "notes_on_the_results": {"notes": ["The bands have a gap of 1.61 eV, against a gap of 1.61 eV without spin–orbit coupling.", "Within 0.3 eV of their bottom, the conduction bands have minima at Γ (one valley).", "The sums count the calculated bands' states within 1.2 eV of the band edges, with BoltzTraP2's limit on the Fermi function's argument (fd._FD_XMAX) set to 60. For the second set, our script finds the mean squared velocity at each energy in bins of 0.005 meV, on up to eight randomly shifted k-meshes.", "BoltzTraP2 interpolated the bands from 312 k-points that symmetry leaves distinct, and misses further points near the edges by about 1 meV. The crystal's lattice planes lie up to 8.4 Å apart, so each k-point near a band edge was put on a line of 16 across the zone, at right angles to those planes. As a check, the sums were repeated with lines of half as many, and with a Fourier series that is smoother from one line to the next, each time with other random shifts. That changes the given tables of Seebeck coefficients and conductivities by 1% or less, with a coefficient's size taken as at least 86 μV/K and at most 500.", "The undoped values hang on the gap, and the coefficient above all on the assumption that electrons and holes have the same relaxation time. At 900 K they hold only for a perfect crystal, since a real one's defects can outnumber so few carriers. At 300 and 600 K so few carriers cross the gap that they aren't given.", "A null Seebeck coefficient at one doping is where the Fermi level would lie over 0.5 eV beyond the gap, which wasn't calculated.", "The highest power factor is sought among the dopings of 10¹⁷ to 10²¹ per cm³ that give the coefficient the carriers' own sign, and leave the Fermi level within 0.5 eV of the gap. At 900 K it is still rising at one of those limits. At 900 K its coefficient is under 100 μV/K in size, so the carriers' own conduction of heat would leave a poor thermoelectric."]}, "run_times": {"this_property": ["r²SCAN single point, 2 runs (7 atoms): 3 s (49 k-points) and 6 s (196 k-points) on 4 vCPUs (AMD EPYC).", "r²SCAN single point with band energies, 2 runs (7 atoms, 49 k-points): 3 s (bands at 9 k-points) and 7 s (bands at 36 k-points) on 4 vCPUs (AMD EPYC).", "r²SCAN+SOC single point with band energies, 3 runs (7 atoms, 49 k-points): from 5 s (bands at 22 k-points) to 14 s (bands at 108 k-points) on 16 vCPUs (AMD EPYC), summing to 25 s.", "r²SCAN+SOC single point with band energies (7 atoms, 49 k-points, bands at 196 k-points): 91 s on 4 vCPUs (Intel Xeon).", "BoltzTraP2, band interpolation and Boltzmann transport, 3 runs (7 atoms, 6 bands): from 9 s to 13 s (both of those: 312 irreducible k-points) on 4 vCPUs (AMD EPYC), summing to 34 s.", "BoltzTraP2, band interpolation and search for valleys (7 atoms, 6 bands, 122 irreducible k-points): 2 s on 4 vCPUs (AMD EPYC).", "Together these used 16 vCPU-minutes."]}}